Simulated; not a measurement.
{"formula": "Sr2Al2O5", "space_group": "Ima2", "property": "point defect", "of": {"defect": "Sr vacancy"}, "method": {"name": "r²SCAN supercell at one k-point, searched from several starting structures in PBEsol, corrected for its size, and set against HSE06's band edges", "program": "VASP 6.6.1, with our DFT code for the band edges and the permittivity, and pydefect 0.10.1 for the correction", "known_error": "This sort of defect wasn't checked systematically, but donors' levels deeper than 0.1 eV were 0.4 eV from measured ones on average, and anion vacancies' 0.6 eV; formation energies were 0.5 eV off for Schottky and Frenkel pairs, nearly all in halides, and a like calculation of neutral oxygen vacancies was 0.8 eV off."}, "notes": ["Charges from +2 to −2 were calculated, in a supercell of 90 atoms whose images lie 11.4 Å apart. There, at one mean-value k-point, away from Γ, VASP relaxed 49 defect structures with PBEsol, and then, with r²SCAN, the best at each charge that the defect held. A relaxation stops, often at its first step in the second functional, once it is predicted to gain under 4 meV more in the first or 8 meV in the second, and that gain is counted. One that runs out of steps may have up to 50 meV left. The size correction (after Kumagai and Oba) uses a static permittivity of 11 to 21 by axis.", "The remaining notes are on the crystal's structure and ground state.", "The gap in r²SCAN is typically 20 to 30% too narrow, by our tests."], "caution": "Some of these results are doubtful; see the notes after them.", "values": {"stable_charges": null, "transition_levels": null, "formation_energy_with_fermi_level_at_valence_band_top_eV": null, "formation_energy_with_fermi_level_in_mid_gap_eV": null}, "structure": {"cell": {"a": 14.867, "b": 5.547, "c": 5.423}, "sites": [["Sr", "8c", 0.1116, 0.0122, 0], ["Al", "4a", 0, 0, 0.4963], ["Al", "4b", 0.25, 0.572, 0.0237], ["O", "4b", 0.25, 0.6739, 0.33], ["O", "8c", 0.0072, 0.7478, 0.2474], ["O", "8c", 0.1414, 0.0489, 0.4858]], "relaxed_in": "r²SCAN", "starting_structure": "a calculated one from the Alexandria database"}, "ground_state": {"method": "r²SCAN", "program": "our DFT code", "energy_above_hull_meV_per_atom": 52, "magnetic_order": "none"}, "notes_on_the_results": {"notes": ["The band edges are HSE06's, by our DFT code, 4.6 eV apart. Aligned by the mean electrostatic potential, HSE06's valence-band top lies 0.83 eV below r²SCAN's, and its conduction-band bottom 0.19 eV above r²SCAN's, whose gap is 3.55 eV with the supercell's settings. Unless it is said below, a deep level stays put while those edges move, so its depth changes by that edge's shift.", "The defect's levels aren't settled, since at a charge of +2 and 0 the whole cell rearranged. Started from the same rearrangement, the perfect supercell gains nothing that matters in PBEsol, so the rearrangement is the defect's own, and reaches too far for this cell.", "The study goes on without counting those runs of the defect, so none of the numbers below is settled. That leaves no calculated state at a charge of +2, though one there may be stable. It may lie far lower, so any formation energy below may be far too high, and any charge beyond those that were calculated is a guess. As the Fermi level rises through the gap, the defect's charge goes from 0 to −1, then −2. (0/−1) isn't settled: at a charge of 0, a state that holds its hole may be missing. (−1/−2) lies 1.54 eV above the valence-band top and 3.03 eV below the conduction-band bottom: its hole traps itself on a pair of O that were 2.66 Å apart. That comes from the closed shell's own orbital, counted from the band edge, which avoids the self-interaction that spreads such a carrier. This level moves with that edge, so HSE06's shift is no part of its depth. It isn't known whether the defect can turn positive.", "At a charge of −2, its 8 nearest O (at first 2.48 to 2.83 Å away) move by up to 0.2 Å outwards and 0.1 Å inwards. At a charge of −1 the defect has the trapped hole. It is shared by two O, which close from 2.66 to 2.34 Å and hold 52% and 33% of its orbital.", "Formation energy, not settled: 0.70 eV with the Fermi level in mid-gap (3.63 eV or less at the valence-band top and −3.87 eV at the conduction-band bottom), under the conditions of growth that favour the defect most, with a chemical potential, counted from the element at 0 K, of −4.87 eV for Sr, in equilibrium with O₂ gas at 1000 K and 1 bar, solid Sr₃Al₄O₉ (structure by analogy) and solid Sr₁₀Al₆O₁₉ from the Materials Project. Under the conditions that favour it least, it costs 4.10 eV more. Where the energy is below zero, the defect would form until it had moved the Fermi level. These energies put the crystal 52 meV per atom above its competing phases of other formulas, so it is taken as level with them, which narrows the chemical potentials' range or fixes them.", "At a charge of −1 the defect can capture an electron from the conduction-band bottom, which frees 3.03 eV. Its luminescence isn't settled, since its levels aren't, so these numbers are only for information. The atoms then move, by 5.1 amu^½ Å in mass-weighted distance, and give 1.47 eV to phonons, so the emission peaks at 1.56 eV. Of that relaxation, 0.32 eV is the correction for the cell's size, mostly for the ions' polarisation beyond it. The motion and its forces are only those within the cell. By the forces that set off that motion, the phonons' mean energy is 56 meV, and so the Huang–Rhys factor is 26. That makes the band 0.68 eV wide at half its height in the cold, and 0.76 eV at 300 K. The two states' parabolas cross 0.41 eV up, which is the classical barrier to capture without light. Any error in HSE06's gap passes into these energies.", "At a charge of +2 and 0 at least one starting structure didn't settle, or rearranged the whole cell, and is left out. At a charge of 0 or above, the vacancy's holes can bond the anions around it in many ways. So further starting structures brought those anions together, or moved one towards the empty site. The most promising new structures, if any, were also relaxed in r²SCAN, and count where it finds them clearly lower. A still lower one isn't ruled out.", "These further numbers aren't settled. States at a charge of +2 and 0 aren't counted, since the whole cell rearranged. If they are counted, then by r²SCAN's own states, at +2, +1, 0, −1 and −2, without the trapped one, (0/−2) lies 1.13 eV above the valence-band top, the metastable (0/−1) lies 1.15 eV above the valence-band top and the uncounted state at a charge of +2 misses being stable by 1.35 eV. A carrier in a wide orbital is counted from its band edge there, and moves with it from r²SCAN to HSE06. The energy of so spread a hole depends on the cell. At its one k-point, the perfect crystal's highest filled level lies 0.24 eV below the valence-band top."]}, "run_times": {"this_property": ["Our DFT code, r²SCAN single point (18 atoms, 36 k-points): 7 s on 4 vCPUs (AMD EPYC 9R45).", "Our DFT code, HSE06 single point (18 atoms, 32 k-points): 43 s on 16 vCPUs (Intel Xeon).", "Our DFT code, r²SCAN single point with band energies (18 atoms, 128 k-points, bands at 4 k-points): 37 s on 4 vCPUs (Intel Xeon Platinum 8259CL).", "Our DFT code, r²SCAN DFPT Γ-point phonons, permittivity and Born charges with their ground state (18 atoms, 36 k-points, further k-points of its own for the field's response): 77 s on 4 vCPUs (AMD EPYC).", "pydefect, finite-size charge corrections, 45 runs: 2 to 4 s each on 4 vCPUs, summing to 2.0 min.", "Its runs, timed or not, include those on the perfect crystal, and any on an element, but not those behind its hull of competing phases."]}}